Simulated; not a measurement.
{"formula": "TiHg", "space_group": "P4/mmm", "property": "plasma frequency and Fermi velocity", "method": {"name": "r²SCAN", "program": "The DFT code and BoltzTraP2 26.3.1", "known_error": "In our tests on 28 metals, its plasma frequencies missed the measured ones by 13% in the median and were mostly too high, most of all in the magnets Fe and FeSn, at 1.7 and 2.6 times the measured."}, "notes": ["BoltzTraP2 interpolated the bands from 266 irreducible k-points. The sums over the Fermi surface are at 300 K, without spin–orbit coupling. The plasma frequency is Drude's, unscreened. All electrons are taken to have one mean free path λ, which isn't calculated. Correlations that make electrons heavier are left out.", "These are the figures of the magnetic order that is given, and can change much with that order.", "The remaining notes are on the crystal's structure and ground state.", "r²SCAN can give a metal moments that are too large, or that the real one lacks, and can choose the wrong order."], "values": {"plasma_frequency_eV": 4.39, "rms_fermi_velocity_1e5_m_per_s": 4.54, "resistivity_times_mean_free_path_1e-16_ohm_m2": 12.4, "lowest_plasma_frequency_eV": 3.5, "highest_plasma_frequency_eV": 4.77, "resistivity_times_mean_free_path_along_best_axis_1e-16_ohm_m2": 10.8, "resistivity_times_mean_free_path_along_worst_axis_1e-16_ohm_m2": 17.6}, "structure": {"cell": {"a": 3.013, "c": 4.099}, "sites": [["Ti", "1a", 0, 0, 0], ["Hg", "1d", 0.5, 0.5, 0.5]], "relaxed_in": "r²SCAN", "starting_structure": "a measured one from the Crystallography Open Database"}, "ground_state": {"method": "r²SCAN", "program": "dft", "energy_above_hull_meV_per_atom": 0, "magnetic_order": "antiferromagnetic"}, "notes_on_the_results": {"notes": ["The plasma frequency is 4.77 eV in the ab plane and 3.50 along c, with a root mean square of 4.39.", "The resistivity times λ is 10.8 × 10⁻¹⁶ Ω m² in the ab plane and 17.6 along c, with a harmonic mean of 12.4."]}, "run_times": {"this_property": ["r²SCAN single point with band energies, 3 runs (4 atoms, 2,888 k-points, spin-polarised): from 10 s (bands at 266 k-points) to 11 s (bands at 105 k-points) on 16 vCPUs (AMD EPYC), summing to 31 s.", "BoltzTraP2, band interpolation and Boltzmann transport, 2 runs (4 atoms, 8 bands): 9 s (105 irreducible k-points) and 10 s (266 irreducible k-points) on 4 vCPUs (AMD EPYC).", "Together these used 9.5 vCPU-minutes."]}}